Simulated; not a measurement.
{"formula": "Rb3Ac3PuS8", "space_group": "R-3m", "property": "Bader charges", "method": {"name": "r²SCAN+rVV10, with Bader's analysis of the density", "program": "our DFT code", "known_error": "In our tests on over 100 crystals, our DFT code's and VASP's mean charges of an element differed by 0.01 e in the median, and by about 0.3 e at most, in perchlorates, where our DFT code's match a calculation with all the electrons."}, "notes": ["Sites are numbered by element in the order of the structure's list, and are given only where an element's atoms differ by 0.05 e or more.", "A Bader charge is not an oxidation state: in a salt it's usually smaller, and in an alloy it also counts how the atoms share the space.", "Our own script averages the atoms' charges, and gives any maximum of the density on a bond between two like atoms of a non-metal or metalloid to those atoms.", "The values leave out spin–orbit coupling.", "The remaining notes are on the crystal's structure and ground state.", "A partly filled 5f shell has several states in r²SCAN, and a calculation can end in one that is up to 0.1 eV per atom above the lowest, with another gap and another ranking of the magnetic orders.", "r²SCAN puts the filled 5f levels of plutonium too high and the empty ones too low, so the real gap may be much wider than r²SCAN's.", "r²SCAN+rVV10 can choose the wrong magnetic order, or give one to a crystal that really has none."], "caution": "The crystal's structure or ground state is in some doubt; see the notes after the results.", "structure": {"cell": {"a": 8.697, "c": 23.019}, "sites": [["Rb", "9d", 0.5, 0, 0.5], ["Ac", "9e", 0.5, 0, 0], ["Pu", "3a", 0, 0, 0], ["S", "6c", 0, 0, 0.264], ["S", "18h", 0.153, 0.847, 0.0636]], "relaxed_in": "r²SCAN+rVV10", "starting_structure": "a calculated one from the Alexandria database"}, "values": {"mean_charges_e": {"Rb": 0.82, "Ac": 2.07, "Pu": 2.0, "S": -1.33}, "charges_of_unlike_sites_e": {"S1": -1.42, "S2": -1.3}, "mean_basin_volumes_Å3": {"Rb": 29.0, "Ac": 25.5, "Pu": 19.3, "S": 36.5}}, "ground_state": {"method": "r²SCAN+rVV10", "program": "our DFT code", "energy_above_hull_meV_per_atom": 47, "magnetic_order": "ferromagnetic", "kind_of_order_is_decided_in_this_method": false}, "notes_on_the_results": {"notes": ["The basins leave out 5% of the cell, where the density is under 0.001 electrons per bohr³.", "The remaining notes are on the crystal's structure and ground state.", "The ground state's moments on plutonium are the spins alone, without the orbital moments that spin–orbit coupling brings. The real moments on plutonium, and their order, may be quite different, or they may vanish.", "The magnetic order is undecided, since the lowest states are too close to rank with confidence.", "The gap depends on the order: in r²SCAN+rVV10 and on the same k-points, another state, with opposed spins and no net moment, has a gap that is 0.09 eV wider."]}, "run_times": {"this_property": ["Our DFT code, r²SCAN+rVV10 single point with Bader charges (30 atoms, 48 k-points, spin-polarised): 6.1 min on 16 vCPUs (Intel Xeon)."]}}